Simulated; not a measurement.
{"formula": "Ba3GeO5", "space_group": "I4/mcm", "property": "effective masses", "method": {"name": "r²SCAN without spin–orbit coupling or phonons, as the bare bands' conductivity masses, averaged over each edge's carriers at 300 K", "program": "The DFT code and BoltzTraP2 26.3.1", "known_error": "In our tests against HSE06 with spin–orbit coupling, r²SCAN's mean masses were 8% off for the electrons of 12 semiconductors and 13% off for the holes of nine, which were mostly too light."}, "notes": ["A carrier's mass is the harmonic mean over directions.", "The distance to the next band is the least at one k-point, among the states within 0.1 eV of the edge.", "Values are capped at 50 mₑ. A heavier mass is only rough, and the interpolation's noise can make it far too light.", "The remaining notes are on the crystal's structure and ground state.", "The gap in r²SCAN is typically 20 to 30% too narrow, by our tests."], "structure": {"cell": {"a": 7.316, "c": 11.639}, "sites": [["Ba", "4a", 0, 0, 0.25], ["Ba", "8h", 0.1819, 0.6819, 0], ["Ge", "4b", 0, 0.5, 0.25], ["O", "4c", 0, 0, 0], ["O", "16l", 0.1348, 0.6348, 0.3424]], "relaxed_in": "r²SCAN", "starting_structure": "a calculated one from the Materials Project"}, "values": {"electron_mass_mₑ": 0.47, "electron_masses_by_direction_mₑ": {"in the ab plane": 0.5, "along c": 0.42}, "electron_density_of_states_mass_mₑ": 0.46, "effective_density_of_conduction_states_at_300_K_per_cm3": 7.8e+18, "conduction_bottom_at": "Γ", "distance_to_the_next_conduction_band_eV": 0.54, "hole_mass_mₑ": 1.4, "hole_masses_by_direction_mₑ": {"in the ab plane": 0.93, "along c": "over 50"}, "hole_density_of_states_mass_mₑ": 7.2, "effective_density_of_valence_states_at_300_K_per_cm3": 4.9e+20, "valence_top_at": "Γ", "distance_to_the_next_valence_band_eV": 0.0}, "ground_state": {"method": "r²SCAN", "program": "dft", "energy_above_hull_meV_per_atom": 0, "magnetic_order": "none"}, "notes_on_the_results": {"notes": ["Holes, whose edge lies at Γ: 0.93 mₑ in the ab plane and over 83 along c, with a harmonic mean of 1.39. Their density-of-states mass, with all bands and valleys, is 7.24 mₑ. Two bands meet at the edge."]}, "run_times": {"this_property": ["r²SCAN single point with band energies, 2 runs (18 atoms, 32 k-points): 8 s (bands at 1 k-point) and 11 s (bands at 27 k-points) on 4 vCPUs (AMD EPYC).", "r²SCAN single point with band energies, 5 runs (18 atoms, 32 k-points): from 12 s (bands at 158 k-points) to 29 s (bands at 249 k-points) on 16 vCPUs, summing to 1.7 min.", "BoltzTraP2, band interpolation and Boltzmann transport (18 atoms, 4 bands, 652 irreducible k-points): 15 s on 4 vCPUs (AMD EPYC).", "Together these used 29 vCPU-minutes."]}}